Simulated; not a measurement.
{"property": "core-level binding energies and their shifts (XPS)", "surface": "AlN(10-10), with one NH₂ on each top Al and one H on each top N", "species": "What this step leaves on the surface.", "step": "Co-reactant's ligand exchange, on AlN(10-10), with one NH₂ on each top Al and one H on each top N: first AlMe₃ monomer binds at N–H and loses Me as CH₄; and in this step NH₃ replaces the grafted group's Me with NH₂, releasing CH₄", "equation": "N–AlMe₂* + NH₃ → N–AlMe(NH₂)* + CH₄", "notation": "A star marks what is bound to the surface. The atoms before a grafted atom count the surface's hydrogens that its ligands have taken, and it may be bonded to more. Me is methyl.", "molecules": ["AlMe₃, trimethylaluminium (TMA)", "NH₃, ammonia", "CH₄, methane"], "structure_from": "r²SCAN+rVV10 in our DFT code relaxed it, after a search with a learned potential. In that functional the step's energy is -1.16 eV, where a negative one is downhill. That doesn't show that the step occurs, and the product may have lower forms.", "series": ["Core levels after a step on several surfaces: first AlMe₃ monomer binds at X–H and loses Me as CH₄; and in this step NH₃ replaces the grafted group's Me with NH₂, releasing CH₄, changing the surface", "Core levels after a step on AlN(10-10), with one NH₂ on each top Al and one H on each top N: first AlL₃ binds at N–H and loses L as HL; and in this step NH₃ replaces the grafted group's L with NH₂, releasing HL, changing the ligand L", "Core levels after a step on AlN(10-10), with one NH₂ on each top Al and one H on each top N: first a precursor of Al binds at N–H and loses Me as CH₄; and in this step NH₃ replaces the grafted group's Me with NH₂, releasing CH₄, changing the rest of the precursor", "Core levels after a step on AlN(10-10), with one NH₂ on each top Al and one H on each top N: first AlMe₃ monomer binds at N–H and loses Me as CH₄; and in this step HY replaces the grafted group's Me with Y, releasing CH₄, changing the molecule HY"], "slab": "The slab was cut from the bulk crystal, with 4 bilayers and the same ending on its back. That and the lowest 2 bilayers are held. The best arrangements from annealing with the learned potential PET-MAD-S were at most 0.01 eV lower in DFT. Here its cell has 49 Al, 61 N, 40 H and C in all, on 0.93 nm², which makes 1.08 of the added species per nm².", "definition": "A binding energy is the energy that takes one electron out of that atom's core shell, with the other electrons relaxed and the nuclei held, as in the main line of an X-ray photoelectron spectrum (XPS). It counts from the clean face's vacuum level, with the substrate's own lines held where they are on the clean face, as spectra are aligned in practice. A measured spectrum counts from the sample's Fermi level, and so lies several eV lower, so it's the distances between the lines here, the substrate's included, that compare with one. A shift is this line less the other, so that a positive one is a higher binding energy. Its initial-state part is the change in the depth of the shell's Kohn–Sham level without a hole, and its final-state part is the rest, which is negative where the hole is better screened. Satellites, multiplets and vibrations are left out.", "method": "Plane-wave PAW DFT in VASP 6.6.1, in r²SCAN, HSE06 and PBEsol, all on that one structure, with a cutoff of 450 eV, real-space projectors, Gaussian smearing of 0.05 eV, the Γ point, and the Coulomb kernel cut off across the vacuum. The PAW files are Al_GW, N_GW, H and C. Each energy is the difference of two self-consistent total energies, with and without the hole (ΔSCF). The hole is spherical and has no spin, and the rest of the core is frozen. The runs have no spin. The electron leaves the slab. Our own classical correction turns the thin slab, with a hole in every cell, into a thick solid with one hole. It treats the hole as a charge in a layered dielectric (after Komsa and Pasquarello, Phys. Rev. Lett. 110, 095505, 2013), whose permittivity is the slab's own answer to a field in r²SCAN. With a hole the bands' fillings are held, with few or no empty bands, so VASP's warnings of too few bands and of their order are expected. The energy is minimised until a step gains under 3 meV, or for at most 16 steps (twice, if those still gain over 30), in PBEsol from the ground state's orbitals, and then in each other functional from the last one's. That aims at the state which grows out of the ground state, though where the hole pulls an empty level down, electrons can drift into it. Charges are Bader's, from critic2, and count the hole's own. They're only a rough guide to a shift, since a hole makes its atom's basin swell, and the border between two atoms of one element moves easily. So a species' gain of Bader electrons overstates what the hole draws from the slab, most of all where its atom is bonded to the surface. A bond here is a distance within about 0.4 Å of the sum of two covalent radii. For H that is 0.3 Å, so a line's fragment may be named without an H that bridges to the surface.", "scale": "The calculation gives only differences, so each functional is made to match one measured line of each element, which no shift depends on: Al 2p3/2 at 72.7 eV from the Fermi level in aluminium (as given by Preobrajenski et al., 2021), with HSE06 made to match r²SCAN on AlCl3 gas instead; N 1s at 405.52 eV in NH3 gas (as given by Jana and Herbert, 2023); C 1s at 290.84 eV in CH4 gas (as given by Wang and Chong, 2025). ", "known_errors": "Our lab check was on OH, water and small molecules on oxides, half of them on TiO₂. r²SCAN missed 14 measured shifts between two lines of one element in one sample by 0.30 eV on average, or 11% of their mean size (HSE06 by 0.31 eV and PBEsol by 0.29 eV), and by 1.1 at most, and had the right sign in 14 of the 14 of 0.2 eV or more. It missed 4 distances between lines of unlike elements by 0.34 eV on average, or 0.16% (HSE06 by 0.26 eV and PBEsol by 0.53 eV), and by 0.5 at most. That met our own marks. It had no case like this one, with such a species on this sort of substrate, so these values' errors may be larger. The scale of Al is set in a metallic crystal, and carries over to other materials less well. On such scales r²SCAN's binding energies of gases were off from measurements by -0.1 to +0.1 eV for Sn, -1.2 to -0.3 eV for Ti, -1.1 to -0.3 eV for Cr, +0.3 to +0.4 eV for Fe and +0.2 to +0.9 eV for Co (at most 0.3%), and no other element was tested. A distance between such a line and another element's has that error too, and shifts between like compounds should be surer. On the molecules by which we chose the PAW files, r²SCAN's shifts differed on average from those of all-electron PySCF, whose whole core relaxes, by 0.15 eV for Al (6%; 6 molecules; 0.09 eV in the final-state part alone), 0.04 eV for N (1%; 8 molecules; 0.02 eV in the final-state part alone) and 0.05 eV for C (1%; 10 molecules; 0.03 eV in the final-state part alone). In tests on a few insulators and semiconductors, a line moved by 0.03 eV on average and 0.16 at most with the holes twice as far apart, at the same coverage (21 holes, in PBEsol); by 0.03 eV on average and 0.10 at most with a thicker slab (9 holes, in PBEsol); by 0.01 eV on average and 0.08 at most with a finer k-mesh (15 holes, in PBEsol); by 0.03 eV on average and 0.13 at most with a cutoff of 600 eV and exact projectors (9 holes, in r²SCAN). Between our thin slabs of one compound, the distance of the substrate's own lines from each other varies by up to about 0.4 eV (0.7 in SrTiO₃). No shift of a surface species from a free molecule was checked against measurements, and such a one also has the error of the face's vacuum level. The lines are for this coverage, and include the field of the species in the other cells. In three PBEsol tests outside metals, a quarter of the coverage moved a line by 0.14 to 0.37 eV, or 14 to 27% of the species' change to the vacuum level. A line also depends on its structure: bonds 0.02 Å shorter moved one molecule's Hf 4f by 0.22 eV.", "substrate": {"about": "Its own lines are of a hole on one atom near the clean slab's middle, which is only 6 Å under its outermost atoms, moved by their initial-state shifts to the mean of that element's atoms there.", "binding_energy_eV": {"Al 2p3/2": {"r²SCAN": 77.44, "HSE06": 77.36, "PBEsol": 77.21}, "N 1s": {"r²SCAN": 400.87, "HSE06": 400.94, "PBEsol": 400.94}}, "electronic_permittivity_in_the_slab's_middle_in_r²SCAN": 4.1, "change_of_the_vacuum_level_from_the_clean_face's_in_r²SCAN_eV": 0.06}, "lines": [{"line": "Al 2p3/2", "atom": "Al1", "which_is": "Al in CH5AlN, bonded to N and C, and to 2 N of the surface", "atoms_like_it_with_itself": 1, "bond_lengths_ang": {"N": [1.84], "C": [1.99], "surface N": [1.93, 1.94]}, "height_over_the_clean_face's_outermost_heavy_atom_ang": 0.1, "binding_energy_eV": {"r²SCAN": 77.34, "HSE06": 77.27, "PBEsol": 77.16}, "shifts": [{"from": "the substrate's own line", "eV": {"r²SCAN": -0.1, "HSE06": -0.1, "PBEsol": -0.05}, "initial-state_part_in_r²SCAN_eV": -0.52, "final-state_part_in_r²SCAN_eV": 0.42}, {"from": "free AlMe3's Al bonded to 3 C", "eV": {"r²SCAN": -2.0, "HSE06": -2.03, "PBEsol": -2.16}, "initial-state_part_in_r²SCAN_eV": -0.58, "final-state_part_in_r²SCAN_eV": -1.42}], "in_r²SCAN": {"bader_charge_without_and_with_the_hole_e": [2.38, 2.61], "species'_gain_of_bader_electrons_with_the_hole": 0.39, "correction_for_the_hole's_images_already_included_eV": 3.9}}, {"line": "N 1s", "atom": "N2", "which_is": "N in CH5AlN, bonded to 2 H and Al", "atoms_like_it_with_itself": 1, "bond_lengths_ang": {"H": [1.01, 1.02], "Al": [1.84]}, "hydrogen_bonds": ["accepted from N, 2.27 Å from the H", "accepted from N, 2.10 Å from the H", "donated to N, 2.23 Å from the H"], "height_over_the_clean_face's_outermost_heavy_atom_ang": 0.9, "binding_energy_eV": {"r²SCAN": 401.72, "HSE06": 401.72, "PBEsol": 401.74}, "shifts": [{"from": "the substrate's own line", "eV": {"r²SCAN": 0.86, "HSE06": 0.78, "PBEsol": 0.8}, "initial-state_part_in_r²SCAN_eV": -0.25, "final-state_part_in_r²SCAN_eV": 1.11}, {"from": "free NH3's N bonded to 3 H", "eV": {"r²SCAN": -3.8, "HSE06": -3.8, "PBEsol": -3.78}, "initial-state_part_in_r²SCAN_eV": -1.29, "final-state_part_in_r²SCAN_eV": -2.51}], "in_r²SCAN": {"bader_charge_without_and_with_the_hole_e": [-1.61, -1.39], "species'_gain_of_bader_electrons_with_the_hole": 0.19, "correction_for_the_hole's_images_already_included_eV": 4.03}}, {"line": "C 1s", "atom": "C3", "which_is": "C in CH5AlN, bonded to 3 H and Al", "atoms_like_it_with_itself": 1, "bond_lengths_ang": {"H": [1.09, 1.1, 1.1], "Al": [1.99]}, "height_over_the_clean_face's_outermost_heavy_atom_ang": 1.4, "binding_energy_eV": {"r²SCAN": 287.85, "HSE06": 287.88, "PBEsol": 287.88}, "shifts": [{"from": "free AlMe3's C bonded to 3 H and Al", "eV": {"r²SCAN": -1.6, "HSE06": -1.6, "PBEsol": -1.66}, "initial-state_part_in_r²SCAN_eV": -0.33, "final-state_part_in_r²SCAN_eV": -1.27}], "in_r²SCAN": {"bader_charge_without_and_with_the_hole_e": [-0.64, -1.33], "species'_gain_of_bader_electrons_with_the_hole": 0.15, "correction_for_the_hole's_images_already_included_eV": 4.11}}, {"line": "N 1s", "atom": "N4", "which_is": "surface N bonded to 2 H and Al, and to Al of the species", "atoms_like_it_with_itself": 1, "bond_lengths_ang": {"H": [1.02, 1.02], "Al": [1.88], "species Al": [1.94]}, "hydrogen_bonds": ["donated to N, 2.16 Å from the H", "donated to N, 2.20 Å from the H"], "height_over_the_clean_face's_outermost_heavy_atom_ang": 0.0, "binding_energy_eV": {"r²SCAN": 402.68, "HSE06": 402.73, "PBEsol": 402.6}, "shifts": [{"from": "the substrate's own line", "eV": {"r²SCAN": 1.81, "HSE06": 1.79, "PBEsol": 1.66}, "initial-state_part_in_r²SCAN_eV": 0.75, "final-state_part_in_r²SCAN_eV": 1.06}], "in_r²SCAN": {"bader_charge_without_and_with_the_hole_e": [-1.75, -1.49], "correction_for_the_hole's_images_already_included_eV": 3.86}}, {"line": "N 1s", "atom": "N5", "which_is": "surface N bonded to 3 Al, and to Al of the species", "atoms_like_it_with_itself": 1, "bond_lengths_ang": {"Al": [1.88, 1.88, 1.9], "species Al": [1.93]}, "height_over_the_clean_face's_outermost_heavy_atom_ang": -1.7, "binding_energy_eV": {"r²SCAN": 400.94, "HSE06": 401.01, "PBEsol": 401.02}, "shifts": [{"from": "the substrate's own line", "eV": {"r²SCAN": 0.08, "HSE06": 0.07, "PBEsol": 0.08}, "initial-state_part_in_r²SCAN_eV": -0.03, "final-state_part_in_r²SCAN_eV": 0.11}], "in_r²SCAN": {"bader_charge_without_and_with_the_hole_e": [-2.41, -1.77], "correction_for_the_hole's_images_already_included_eV": 3.68}}], "agreement_of_the_functionals": {"shifts_whose_sign_they_agree_on": 5, "shifts_whose_sign_they_disagree_on": 0, "other_shifts_within_0.1_eV_of_zero_in_one_or_more": 2, "their_mean_span": "0.08 eV, or 5% of the shifts' mean size"}, "clean_face's_top_atoms'_binding_energies_in_r²SCAN_eV": ["N bonded to 2 H and Al, 0.0 Å deep: 401.86", "Al bonded to 4 N, 1.7 Å deep: 77.46", "N bonded to H and 3 Al, 1.8 Å deep: 401.85", "N bonded to 4 Al, 2.7 Å deep: 400.91", "Al bonded to 4 N, 2.7 Å deep: 77.59"], "structure": {"about": "In Å, with z along the outward normal. The atoms with lines are numbered, and the rest of the species and the slab's nearest atoms follow.", "cell_ang": [[10.556, 0.0, 0.0], [-4.685, 8.773, 0.0], [0.0, 0.0, 26.0]], "atoms": ["Al1 0.00 0.00 0.00", "N2 1.62 0.43 0.76", "C3 -1.14 -1.08 1.23", "N4 -0.93 1.70 -0.14", "N5 0.25 -0.47 -1.85", "H -2.00 -1.65 0.87", "H -1.53 -0.39 2.00", "H -0.52 -1.80 1.77", "H 1.59 0.65 1.76", "H 2.46 -0.12 0.61", "H -0.36 2.43 0.30", "H -1.85 1.63 0.30", "Al -1.36 -0.66 -2.80", "Al 1.32 0.76 -2.79", "Al -1.19 2.23 -1.93", "Al 1.14 -2.15 -1.87", "H -2.63 -1.68 -1.01", "H -3.34 -0.12 0.47", "H 1.75 2.49 0.35", "H 2.82 1.21 -1.00", "H -1.14 -3.63 0.58", "N 4.17 -1.31 -0.19", "H 1.62 -2.23 0.60", "H 3.63 -2.03 0.26", "H 4.87 -0.93 0.43", "H 0.77 -3.53 0.12", "N 3.01 0.96 -1.98", "N -1.36 -4.26 -0.17", "N -2.48 -1.95 -1.98", "Al 3.91 -0.72 -1.89", "N 1.44 -2.83 -0.19", "N 1.54 3.38 -0.09", "N -3.76 0.62 -0.07", "H -2.25 4.29 -1.07"]}, "run_times": ["the ground state of a slab in VASP, in PBEsol and then r²SCAN and then HSE06, with its answer to a field (151 atoms): 596 s on 16 vCPUs (Intel Xeon).", "a core hole of a slab in VASP, in PBEsol and then r²SCAN and then HSE06, 5 runs (151 atoms): 331 to 627 s each on 16 vCPUs (AMD EPYC, Intel Xeon)."]}